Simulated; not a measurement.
{"formula": "Y(NH3)(BH4)3", "space_group": "Cmc2_1", "property": "phonon spectrum", "method": {"name": "harmonic phonons by finite displacements in r²SCAN+rVV10", "program": "Our DFT code for the forces and phonopy 4.13 for the interpolation, with our own scripts for the force constants and sums", "known_error": "In our tests of r²SCAN, 11 of 136 crystals with a measured structure had an imaginary mode, and in 7 crystals whose lowest mode was at 20i to 73i cm⁻¹, VASP's lay within 9 cm⁻¹ of it."}, "notes": ["The force constants are from frozen waves at 6 distinct wavevectors, on a superlattice that is at least 10 Å across.", "The LO–TO splitting is from Born charges and ε∞ found by perturbation theory in our DFT code with r²SCAN.", "The optical frequencies at Γ are without the shift of the longitudinal modes.", "The zone's boundary is listed only where a wave doubles the cell.", "The dispersion's lines are in the reciprocal axes of the conventional cell, and run from Γ up to the wave that doubles the primitive cell. A point with * is interpolated, which is least sure for the lowest branches, and can make a real mode imaginary. At ζ = 0 the longitudinal modes have their shift for that direction. Only the lowest and the highest modes are listed, and … stands for the rest.", "A negative frequency is an imaginary one.", "Wavevectors q are in the reciprocal axes of the conventional cell.", "The remaining notes are on the crystal's structure and ground state.", "The gap in r²SCAN+rVV10 is typically 20 to 30% too narrow, by our tests."], "caution": "Some of these results are doubtful; see the notes after them.", "values": {"has_imaginary_modes": true, "most_imaginary_frequency_cm-1": -77, "most_imaginary_at": "Γ", "highest_frequency_cm-1": 3531, "optical_frequencies_at_gamma_cm-1": [-77, -69, 51, 58, 61, 62, 64, 90, 128, 143, 150, 154, 162, 170, 175, 187, 198, 200, 212, 223, 233, 242, 250, 281, 287, 329, 333, 339, 344, 397, 398, 402, 404, 405, 427, 450, 451, 492, 495, 521, 522, 548, 548, 553, 556, 568, 569, 569, 571, 588, 588, 1081, 1082, 1099, 1099, 1104, 1104, 1114, 1115, 1119, 1120, 1132, 1134, 1162, 1163, 1166, 1166, 1183, 1190, 1210, 1210, 1220, 1222, 1245, 1246, 1251, 1266, 1300, 1301, 1338, 1338, 1356, 1356, 1627, 1627, 1654, 1655, 2311, 2315, 2319, 2319, 2364, 2364, 2368, 2369, 2375, 2377, 2396, 2396, 2403, 2404, 2435, 2435, 2442, 2442, 2446, 2448, 2455, 2457, 2590, 2593, 3399, 3402, 3493, 3493, 3528, 3529], "highest_longitudinal_frequency_at_gamma_cm-1": 3531, "frequencies_at_zone_boundary_cm-1": {"q = (0, 0, 1/2)": [-72, -72, 30, 30, 40, 40, 46, 46, 58, 58, 118, 118, 140, 140, 162, 162, 172, 172, 193, 193, 205, 205, 234, 234, 248, 248, 284, 284, 333, 333, 342, 342, 397, 397, 404, 404, 428, 428, 450, 450, 494, 494, 521, 521, 548, 548, 555, 555, 568, 568, 570, 570, 588, 588, 1082, 1082, 1099, 1099, 1104, 1104, 1115, 1115, 1120, 1120, 1134, 1134, 1163, 1163, 1166, 1166, 1190, 1190, 1210, 1210, 1221, 1221, 1246, 1246, 1265, 1265, 1301, 1301, 1338, 1338, 1356, 1356, 1627, 1627, 1655, 1655, 2315, 2315, 2319, 2319, 2364, 2364, 2369, 2369, 2377, 2377, 2396, 2396, 2404, 2404, 2435, 2435, 2442, 2442, 2448, 2448, 2457, 2457, 2593, 2593, 3402, 3402, 3493, 3493, 3529, 3529], "q = (1, 0, 0)": [-59, 35, 44, 51, 57, 80, 86, 87, 94, 105, 106, 111, 135, 154, 162, 166, 179, 182, 186, 201, 218, 225, 229, 240, 283, 284, 286, 294, 317, 320, 337, 339, 373, 375, 390, 392, 449, 453, 469, 470, 491, 492, 529, 530, 548, 549, 549, 551, 563, 573, 577, 583, 608, 608, 1079, 1080, 1100, 1100, 1104, 1105, 1113, 1114, 1122, 1122, 1135, 1136, 1157, 1157, 1168, 1171, 1182, 1184, 1213, 1213, 1244, 1244, 1244, 1248, 1252, 1254, 1301, 1302, 1337, 1337, 1359, 1359, 1632, 1632, 1646, 1647, 2313, 2313, 2321, 2324, 2359, 2360, 2368, 2368, 2377, 2378, 2395, 2395, 2425, 2425, 2430, 2430, 2433, 2434, 2456, 2457, 2462, 2464, 2590, 2590, 3398, 3399, 3496, 3496, 3529, 3529], "q = (1, 0, 1/2)": [-12, -12, 50, 50, 67, 67, 83, 83, 100, 100, 106, 106, 144, 144, 164, 164, 181, 181, 191, 191, 225, 225, 235, 235, 284, 284, 289, 289, 319, 319, 338, 338, 374, 374, 391, 391, 451, 451, 470, 470, 491, 491, 530, 530, 549, 549, 550, 550, 568, 568, 580, 580, 608, 608, 1080, 1080, 1100, 1100, 1104, 1104, 1113, 1113, 1122, 1122, 1135, 1135, 1157, 1157, 1169, 1169, 1183, 1183, 1213, 1213, 1244, 1244, 1245, 1245, 1253, 1253, 1302, 1302, 1337, 1337, 1359, 1359, 1632, 1632, 1647, 1647, 2313, 2313, 2322, 2322, 2359, 2359, 2368, 2368, 2378, 2378, 2395, 2395, 2425, 2425, 2430, 2430, 2434, 2434, 2457, 2457, 2463, 2463, 2590, 2590, 3399, 3399, 3496, 3496, 3529, 3529], "q = (1/2, 1/2, 0)": [35, 45, 55, 60, 65, 67, 85, 86, 100, 102, 116, 134, 147, 147, 156, 176, 177, 183, 198, 199, 212, 219, 229, 233, 248, 257, 268, 280, 327, 332, 341, 342, 389, 391, 394, 396, 438, 444, 454, 455, 491, 493, 533, 533, 536, 539, 561, 561, 564, 565, 577, 578, 595, 595, 1081, 1082, 1099, 1099, 1107, 1107, 1110, 1110, 1127, 1128, 1130, 1130, 1162, 1162, 1165, 1166, 1183, 1184, 1214, 1214, 1237, 1238, 1245, 1245, 1254, 1255, 1301, 1301, 1347, 1347, 1349, 1349, 1628, 1628, 1651, 1653, 2312, 2313, 2321, 2324, 2364, 2364, 2366, 2367, 2375, 2376, 2403, 2403, 2414, 2416, 2436, 2438, 2438, 2439, 2453, 2453, 2456, 2457, 2590, 2591, 3399, 3401, 3494, 3495, 3530, 3530], "q = (1/2, 1/2, 1/2)": [44, 44, 50, 50, 73, 73, 81, 81, 101, 101, 124, 124, 145, 145, 165, 165, 183, 183, 200, 200, 216, 216, 230, 230, 251, 251, 275, 275, 330, 330, 342, 342, 390, 390, 395, 395, 441, 441, 454, 454, 492, 492, 533, 533, 538, 538, 561, 561, 564, 564, 578, 578, 595, 595, 1082, 1082, 1099, 1099, 1107, 1107, 1110, 1110, 1128, 1128, 1130, 1130, 1162, 1162, 1165, 1165, 1184, 1184, 1214, 1214, 1237, 1237, 1245, 1245, 1255, 1255, 1301, 1301, 1347, 1347, 1349, 1349, 1628, 1628, 1652, 1652, 2312, 2312, 2322, 2322, 2364, 2364, 2366, 2366, 2376, 2376, 2403, 2403, 2415, 2415, 2437, 2437, 2439, 2439, 2453, 2453, 2456, 2456, 2590, 2590, 3400, 3400, 3494, 3494, 3530, 3530]}, "dispersion_cm-1": {"(ζ, 0, 0)": {"ζ = 0": [-76, -69, 0, 0, 0, 51, 61, 62, 64, 69, 90, 128, 143, 150, 162, 163, 175, "…", 3402, 3493, 3493, 3528, 3530], "ζ = 1/2*": [20, 26, 63, 69, 70, 78, 79, 102, 107, 111, 119, 122, 144, 150, 164, "…", 3400, 3494, 3494, 3529, 3530], "ζ = 1": [-59, 35, 44, 51, 57, 80, 86, 87, 94, 105, 106, 111, 135, 154, 162, "…", 3398, 3399, 3496, 3496, 3529, 3529]}, "(0, ζ, 0)": {"ζ = 0": [-77, -69, 0, 0, 0, 51, 58, 61, 62, 64, 90, 128, 143, 150, 154, 162, 170, "…", 3404, 3493, 3495, 3528, 3529], "ζ = 1/2*": [-65, -26, 24, 40, 50, 68, 73, 88, 104, 114, 115, 130, 132, 148, 150, "…", 3402, 3495, 3496, 3529, 3529], "ζ = 1": [-59, 35, 44, 51, 57, 80, 86, 87, 94, 105, 106, 111, 135, 154, 162, "…", 3398, 3399, 3496, 3496, 3529, 3529]}, "(0, 0, ζ)": {"ζ = 0": [-77, -69, 0, 0, 0, 51, 58, 61, 62, 64, 90, 128, 143, 150, 154, 162, 170, "…", 3401, 3402, 3493, 3493, 3528, 3529], "ζ = 1/4*": [-75, -70, 14, 21, 24, 46, 56, 57, 58, 59, 101, 132, 134, 147, 159, "…", 3401, 3402, 3493, 3493, 3529, 3529], "ζ = 1/2": [-72, -72, 30, 30, 40, 40, 46, 46, 58, 58, 118, 118, 140, 140, 163, 163, 172, 172, 193, 193, 205, 205, 234, 234, 248, 248, 284, 284, 333, 333, "…", 2457, 2457, 2593, 2593, 3402, 3402, 3493, 3493, 3529, 3529]}}, "density_of_states": {"bin_width_cm-1": 200, "percent_of_modes": [16, 13, 15, 1, 0, 15, 12, 0, 3, 0, 0, 9, 11, 0, 0, 0, 1, 4], "percent_imaginary": 0.8}, "mean_frequency_cm-1": null, "zero_point_energy_meV_per_atom": null, "vibrational_entropy_J_per_K_mol_atoms": null, "isochoric_heat_capacity_J_per_K_mol_atoms": null}, "structure": {"cell": {"a": 7.768, "b": 7.661, "c": 11.564}, "sites": [["N", "4a", 0, 0.2343, -0.0099], ["H", "4a", 0, 0.0854, 0.3421], ["H", "4a", 0, 0.1031, 0.9744], ["H", "4a", 0, 0.1653, 0.5079], ["H", "8b", 0.1052, 0.283, 0.9486], ["H", "8b", 0.1272, 0.2993, 0.3842], ["H", "8b", 0.1276, 0.0266, 0.1714], ["H", "8b", 0.1488, 0.4858, 0.5927], ["H", "8b", 0.1642, 0.4769, 0.7688], ["H", "8b", 0.2065, 0.2673, 0.674], ["Y", "4a", 0, 0.2939, 0.1988], ["B", "4a", 0, 0.21, 0.4087], ["B", "8b", 0.2231, 0.4259, 0.6766]], "relaxed_in": "r²SCAN+rVV10", "starting_structure": "a calculated one from the Materials Project"}, "ground_state": {"method": "r²SCAN+rVV10", "program": "our DFT code", "energy_above_hull_meV_per_atom": 8, "magnetic_order": "none"}, "notes_on_the_results": {"notes": ["There are imaginary modes at 4 of the 6 wavevectors that were calculated. The lowest calculated mode is 77i cm⁻¹ at Γ. It has 81% of its kinetic energy on H. H moves furthest. So the crystal would distort at 0 K, unless zero-point motion prevents it. Heat can make such a structure stable, which harmonic phonons can't show.", "The sums over the modes don't count as values, since they need every mode to be real. With every imaginary mode, which is 0.8% of all, taken as a real one of the same size, the sums over the zone give a mean frequency of 1168 cm⁻¹, a zero-point energy of 217.2 meV per atom, and at 298 K an entropy of 11.1 and a heat capacity of 9.8 J/(K·mol of atoms). The lowest gap in the spectrum runs from 294 to 317 cm⁻¹."]}, "run_times": {"this_property": ["Our DFT code, r²SCAN+rVV10 single point, 286 runs: from 7 s (40 atoms, 64 k-points) to 25 s (80 atoms, 32 k-points) on 16 vCPUs (AMD EPYC), summing to 76 min.", "Our DFT code, r²SCAN DFPT permittivity and Born charges with their ground state (40 atoms, 36 k-points, further k-points of its own for the field's response): 16 s on 16 vCPUs (AMD EPYC).", "phonopy, phonon spectrum and thermal properties from given force constants (40 atoms): 11 s on 4 vCPUs (AMD EPYC).", "phonopy, phonon density of states from given force constants (40 atoms): 4 s on 4 vCPUs (AMD EPYC).", "phonopy, phonon dispersion from given force constants (40 atoms): 2 s on 4 vCPUs (AMD EPYC).", "Together these used 20 vCPU-hours."]}}